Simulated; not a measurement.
{"formula": "Ca3LaMg8", "space_group": "R3m", "property": "phonon-limited electrical resistivity", "method": {"name": "Harmonic phonons and their coupling to the electrons by linear response in r²SCAN, without spin–orbit coupling, and then the Boltzmann equation, whose result our own script scales to the converged plasma energy", "program": "dft", "known_error": "In our tests it gave 0.35 to 1.6 times the measured resistivities of 37 compounds, and typically 0.85 times."}, "notes": ["Ca and Mg are ordered here on sites with like surroundings, over which a real sample may mix them at random. The resistivity is the ordered model's. Scattering by disorder is left out, and can far outweigh the phonons', so the disordered alloy's may be many times higher.", "The mesh of phonons stands for a supercell 12 Å wide. The electrons' smearing of 0.4 eV, with which the phonons were calculated, can hide a weak charge-density wave. For the sums over the Fermi surface, the phonons and their coupling were interpolated onto a much denser mesh.", "The resistivity that is given without an axis is the inverse of the conductivity's mean over directions, the mean free path is a mean too, and the plasma energy a root mean square.", "In our tests on 20 superconductors, λ in r²SCAN was typically 1.5 times the value inferred from experiment."], "caution": "Some of these results are doubtful; see the notes after them.", "values": {"resistivity_300K_microohm_cm": 31, "resistivity_by_axis_300K_microohm_cm": {"a": 30, "c": 34}, "resistivity_rise_300K_percent_per_K": 0.36, "resistivity_77K_microohm_cm": 5.1, "resistivity_of_8nm_wire_along_best_of_three_axes_300K_microohm_cm": 52, "current_weighted_mean_free_path_300K_nm": 7.6, "drude_lifetime_300K_fs": 16, "electronic_thermal_conductivity_by_wiedemann_franz_300K_W_per_m_K": 23, "plasma_energy_eV": 3.2, "plasma_energy_by_axis_eV": {"a": 3.2, "c": 3.0}, "root_mean_square_fermi_speed_1e6_m_per_s": 0.42, "states_of_both_spins_at_fermi_level_per_eV_per_atom": 0.62, "electron_phonon_coupling_lambda": 0.27, "transport_electron_phonon_coupling": 0.27, "phonon_energy_below_which_half_of_the_transport_coupling_lies_meV": 17, "phonon_energy_below_which_half_of_the_resistivity_at_77K_lies_meV": 12}, "structure": {"cell": {"a": 6.213, "c": 30.511}, "sites": [["Ca", "3a", 0, 0, 0], ["Ca", "3a", 0, 0, 0.1253], ["Ca", "3a", 0, 0, 0.4999], ["La", "3a", 0, 0, 0.6243], ["Mg", "3a", 0, 0, 0.3122], ["Mg", "3a", 0, 0, 0.8121], ["Mg", "9b", 0.167, 0.833, 0.3957], ["Mg", "9b", 0.1671, 0.8329, 0.8958]], "relaxed_in": "r²SCAN", "starting_structure": "a calculated one from the Alexandria database"}, "ground_state": {"method": "r²SCAN", "program": "dft", "energy_above_hull_meV_per_atom": 4, "magnetic_order": "none"}, "notes_on_the_results": {"notes": ["The density of states is averaged over much less than 0.1 eV, and a mean over that range differs from it.", "In μΩ cm, the resistivity is 1207 times the transport coupling, λ_tr, over the square of the plasma energy in eV, times 0.96 for how fully 300 K excites the phonons, and times 0.99 for the rest: the current favours the states that scatter least, and the bands change within kT of the Fermi level. The rise with temperature and the value at 77 K are by Ziman's formula, which at 77 K lay 10 to 80% above the full Boltzmann equation in our tests.", "The wire is a square one along b, the best of three directions at right angles, whose walls scatter every electron diffusely. Wires in other directions may differ: in our two tests on cubic metals, they gave up to 7% more in NiAl, and about twice as much in ReO₃.", "The mean free path isn't scaled to the converged plasma energy, and its convergence with the mesh for the Fermi surface wasn't checked. With an eighth of the points on the mesh for the Fermi surface, the resistivity comes out within 1%, and the wire's differs by 1%. The full mesh's density of states is within 3% of the converged one. The phonons' own mesh wasn't refined. At q = (0, 0, 1.5) and q = (0.5, 0, 0.5) in the reciprocal axes of the cell that is given, where a distortion would double the primitive cell, the phonons are merely interpolated, so an instability there could be missed."]}, "run_times": {"this_property": ["r²SCAN single point, 2 runs (12 atoms): 11 s (32 k-points) and 40 s (256 k-points) on 4 vCPUs (Intel Xeon).", "r²SCAN relaxation (12 atoms, 108 k-points, 2 steps): 11 s on 16 vCPUs (Intel Xeon).", "r²SCAN DFPT electron–phonon coupling with its ground state, Boltzmann resistivity and Eliashberg equations (12 atoms, 108 k-points, 4-point q-mesh, 2,048-point fine k- and q-mesh): 54 min on 60 vCPUs (Intel Xeon).", "Together these used 54 vCPU-hours."]}}